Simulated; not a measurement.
{"formula": "Nb3Rh2Ir", "space_group": "P4/mmm", "property": "Mössbauer parameters", "of": {"nucleus": "193Ir"}, "method": {"name": "r²SCAN", "program": "dft", "known_error": "These runs use's own PAW data, which differ from the ground state's."}, "notes": ["Spin–orbit coupling is left out, which can move the gradients at and beside Ir. In our tests it moved some heavy elements' by next to nothing, and Bi's in Bi₂Se₃ by over half."], "values": {"sites": {"Ir": {"isomer_shift_mm_per_s": 1.13, "quadrupole_splitting_mm_per_s": 0.77, "Vzz_1e21_V_per_m2": 4.99, "asymmetry": 0, "Vzz_axis": "along c"}}}, "structure": {"cell": {"a": 2.853, "c": 11.571}, "sites": [["Nb", "1a", 0, 0, 0], ["Nb", "2g", 0, 0, 0.3331], ["Rh", "2h", 0.5, 0.5, 0.1652], ["Ir", "1d", 0.5, 0.5, 0.5]], "relaxed_in": "r²SCAN", "starting_structure": "a calculated one from the Alexandria database"}, "ground_state": {"method": "r²SCAN", "program": "dft", "energy_above_hull_meV_per_atom": 41, "magnetic_order": "none"}, "notes_on_the_results": {"notes": ["The parameters are for atoms at rest. Velocities are for the γ ray of 73 keV. The splitting has the sign of eQVzz, for the ground level's tabulated quadrupole moment Q of +751 mb (Stone, IAEA, INDC(NDS)-0833, 2021).", "By Löwdin's projections in the DFT code, Ir's d orbitals hold 7.89 electrons, and dxy + dx²−y² − (dxz + dyz)/2 − dz² is +0.02, with z along the axis of Vzz. These counts move charge from anions to cations, so they compare only between sites with like neighbours, and to about 0.03 electron. A positive imbalance makes Vzz more positive, but uneven p orbitals, which aren't counted, often outweigh it.", "The isomer shift is against Ir metal, from the density at the nucleus by a straight line that is fitted to the measured shifts of 7 sites. So few sites make the known error itself unsure, and five of them are complex ions, which we calculated in salts of our own choice."]}, "run_times": {"this_property": ["r²SCAN single point with electric field gradients (6 atoms, 4,000 k-points): 62 s on 4 vCPUs (Intel Xeon).", "r²SCAN single point with electric field gradients on a coarser k-mesh as a check (6 atoms, 1,936 k-points): 44 s on 4 vCPUs (Intel Xeon).", "r²SCAN single point (6 atoms, 864 k-points): 14 s on 4 vCPUs (AMD EPYC).", "Together these used 8.0 vCPU-minutes."]}}